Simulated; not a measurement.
{"formula": "Ca3Ga2P4", "space_group": "C2/c", "property": "point defect", "of": {"defect": "Ga on P's site", "site": ["P", "8f", 0.1141, 0.3279, 0.4785]}, "method": {"name": "DD-RSH-CAM supercell at one k-point, with the atoms held where r²SCAN left them after a search in PBEsol, and corrected for its size", "program": "VASP 6.6.1, with our DFT code for the band gap and the permittivities, and pydefect 0.10.1 for the correction", "known_error": "This sort of defect wasn't checked systematically, but donors' levels deeper than 0.1 eV were 0.4 eV from measured ones on average, and anion vacancies' 0.2 eV."}, "notes": ["Only the nearest neighbours are listed, so longer bonds may be left out.", "The remaining notes are on the crystal's structure and ground state.", "The gap in r²SCAN is typically 20 to 30% too narrow, by our tests."], "caution": "Some of these results are doubtful; see the notes after them.", "values": {"host_band_gap_eV": 1.83, "stable_charges": [2, 1, 0, -1, -2], "transition_levels": [{"charges": "+2/+1", "above_valence_band_eV": 0.19, "below_conduction_band_eV": 1.65}, {"charges": "+1/0", "above_valence_band_eV": 0.36, "below_conduction_band_eV": 1.48}, {"charges": "0/-1", "above_valence_band_eV": 0.64, "below_conduction_band_eV": 1.2}, {"charges": "-1/-2", "above_valence_band_eV": 1.26, "below_conduction_band_eV": 0.58}]}, "structure": {"cell": {"a": 12.619, "b": 9.851, "c": 6.454, "beta": 91.02}, "sites": [["Ca", "4e", 0, 0.1004, 0.25], ["Ca", "8f", 0.1215, 0.3728, 0.9759], ["Ga", "8f", 0.2026, 0.1213, 0.5918], ["P", "8f", 0.1141, 0.3279, 0.4785], ["P", "8f", 0.1539, 0.088, 0.9382]], "relaxed_in": "r²SCAN", "starting_structure": "a calculated one from the Materials Project"}, "ground_state": {"method": "r²SCAN", "program": "our DFT code", "energy_above_hull_meV_per_atom": 0, "magnetic_order": "none"}, "notes_on_the_results": {"notes": ["Charges from +2 to −2 were calculated, in a supercell of 54 atoms whose images lie 9.9 Å apart. There, at one mean-value k-point, away from Γ, VASP relaxed 15 defect structures with PBEsol, and then, with r²SCAN, the best at each charge that the defect held. A relaxation stops, often at its first step in the second functional, once it is predicted to gain under 4 meV more in the first or 8 meV in the second, and that gain is counted. One that runs out of steps may have up to 50 meV left. The size correction (after Kumagai and Oba) uses a static permittivity of 15 to 24 by axis. Of two sites it is on the one that is lowest at a charge of −2, by 0.58 eV in PBEsol. Its other charges were started only there, and on another site its levels may differ.", "VASP then ran DD-RSH-CAM on five of the defect's structures and on the perfect cell, with the atoms held. Those are the states that were stable in r²SCAN or might become so, and the hybrid hasn't tested any other charge. The valence-band top is the perfect cell's highest level, moved by r²SCAN's step from its k-point to the true top, and the gap of 1.8 eV is DD-RSH-CAM's by our DFT code. DD-RSH-CAM's share of exact exchange falls from 100% at short range to 12% at long range, which is the inverse of the crystal's electronic permittivity, and is half way between at 0.4 Å.", "As the Fermi level rises through the gap, the defect's charge goes from +2 to +1, then 0, then −1, then −2. (+2/+1) lies 0.19 eV above the valence-band top and 1.65 eV below the conduction-band bottom. (+1/0) lies 0.36 eV above the valence-band top and 1.48 eV below the conduction-band bottom. (0/−1) lies 0.64 eV above the valence-band top and 1.20 eV below the conduction-band bottom. (−1/−2) lies 1.26 eV above the valence-band top and 0.58 eV below the conduction-band bottom.", "Counting from the valence-band top, the study from r²SCAN's energies, in HSE06's gap of 1.7 eV, has (+2/+1) at 0.00 eV; (+1/0) at 0.21 eV; (0/−1) at 0.47 eV; (−1/−2) at 1.14 eV. That puts (+2/+1) 1.68 eV, (+1/0) 1.47 eV, (0/−1) 1.21 eV and (−1/−2) 0.54 eV below HSE06's conduction-band bottom.", "At a charge of −2, it has 2 Ga at 2.45 Å and 5 Ca at 2.85 to 3.17 Å, where P had 2 Ga at 2.42 Å and 5 Ca at 2.95 to 3.28 Å. At a charge of −1, with one unpaired electron and 48% of the atoms' spin on one Ga, it has 2 Ga at 2.47 Å and 5 Ca at 2.91 to 3.33 Å, where P had 2 Ga at 2.42 Å and 5 Ca at 2.95 to 3.28 Å. At a charge of 0, it has 2 Ga at 2.46 to 2.51 Å and 4 Ca at 2.96 to 3.44 Å, where P had 2 Ga at 2.42 Å and 5 Ca at 2.95 to 3.28 Å (of which 1 Ca is now 3.64 Å away). At a charge of +1, with one unpaired electron and 38% of the atoms' spin on one Ga, it has 2 Ga at 2.52 to 2.63 Å and 4 Ca at 3.02 to 3.31 Å, where P had 2 Ga at 2.42 Å and 5 Ca at 2.95 to 3.28 Å (of which 1 Ca is now 3.92 Å away), and lies 0.4 Å off the site. At a charge of +2, it has 2 Ga at 2.55 to 2.68 Å and 4 Ca at 3.12 to 3.48 Å, where P had 2 Ga at 2.42 Å and 5 Ca at 2.95 to 3.28 Å (of which 1 Ca is now 4.19 Å away), and lies 0.6 Å off the site.", "That near the valence-band top, and at so high a charge, (+2/+1) may not lie in the gap at all, given the error of the correction for the cell's size.", "The charge +1 is stable by only 0.08 eV, which is within this method's error, so it may not be stable at all."]}, "run_times": {"this_property": ["Our DFT code, r²SCAN DFPT permittivity and Born charges with their ground state (18 atoms, 72 k-points, further k-points of its own for the field's response): 2.0 min on 16 vCPUs (AMD EPYC).", "Our DFT code, RPA@r²SCAN dielectric matrix at one q-point with its ground state (18 atoms, 2 k-points, 1,673 empty bands, 150 eV screening cutoff): 2.0 min on 16 vCPUs (Intel Xeon).", "Our DFT code, DD-RSH-CAM single point (18 atoms, 50 k-points): 2.3 min on 32 vCPUs (AMD EPYC).", "Our DFT code, DD-RSH-CAM's screened stand-in single point with band energies (18 atoms, 50 k-points, bands at 3 k-points): 3.2 min on 32 vCPUs (AMD EPYC).", "Our DFT code, r²SCAN single point (18 atoms, 24 k-points): 9 s on 4 vCPUs (AMD EPYC).", "Our DFT code, HSE06 single point with band energies (18 atoms, 50 k-points, bands at 3 k-points): 3.1 min on 32 vCPUs (AMD EPYC).", "Our DFT code, r²SCAN single point with band energies (18 atoms, 50 k-points, bands at 4 k-points): 15 s on 4 vCPUs (AMD EPYC).", "Our DFT code, r²SCAN DFPT Γ-point phonons, permittivity and Born charges with their ground state (18 atoms, 72 k-points, further k-points of its own for the field's response): 3.2 min on 16 vCPUs (AMD EPYC).", "pydefect, finite-size charge corrections, 19 runs: 2 to 3 s each on 4 vCPUs, summing to 43 s.", "Its runs, timed or not, include those on the perfect crystal, and the semilocal search for the defect's structures."]}}